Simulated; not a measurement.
{"formula": "C14H8Cl5O3PS", "space_group": "P-1", "property": "band gap", "method": {"name": "HSE06, without phonons or spin–orbit coupling, but for the values that name the coupling", "program": "dft", "known_error": "In our tests on crystals of molecules or rare-gas atoms, HSE06's gap was 2 to 4.6 eV narrower than our G₀W₀'s and 3.8 narrower than one measured band gap, though 0.3 above one edge of absorption."}, "notes": ["HSE06's band edges were sought on its k-mesh, at points where the ground state's bands lie at or near their edges, and where its own levels pointed to a narrower gap. So a place that symmetry doesn't fix is usually taken from those bands, and is only rough.", "Coordinates of k are in the reciprocal axes of the conventional cell."], "structure": {"cell": {"a": 9.259, "b": 10.436, "c": 10.402, "alpha": 100.77, "beta": 100.2, "gamma": 113.4}, "sites": [["C", "2i", 0.0233, 0.412, 0.3581], ["C", "2i", 0.0574, 0.1945, 0.3255], ["C", "2i", 0.0748, 0.8749, 0.7908], ["C", "2i", 0.1076, 0.3365, 0.4007], ["C", "2i", 0.1088, 0.6559, 0.7584], ["C", "2i", 0.1263, 0.0292, 0.8692], ["C", "2i", 0.1572, 0.7974, 0.8343], ["C", "2i", 0.1882, 0.6988, 0.2063], ["C", "2i", 0.2331, 0.8014, 0.3303], ["C", "2i", 0.2635, 0.1451, 0.8293], ["C", "2i", 0.2574, 0.6025, 0.1957], ["C", "2i", 0.3433, 0.8094, 0.4443], ["C", "2i", 0.3694, 0.611, 0.3091], ["C", "2i", 0.4125, 0.713, 0.4334], ["H", "2i", 0.0621, 0.5242, 0.413], ["H", "2i", 0.0997, 0.6936, 0.1194], ["H", "2i", 0.1769, 0.0458, 0.9774], ["H", "2i", 0.2126, 0.387, 0.4899], ["H", "2i", 0.2245, 0.5217, 0.0998], ["H", "2i", 0.2589, 0.8482, 0.9259], ["H", "2i", 0.3749, 0.89, 0.5402], ["H", "2i", 0.4988, 0.7172, 0.5212], ["P", "2i", 0.1735, 0.0103, 0.2625], ["O", "2i", 0.0106, 0.9363, 0.1394], ["O", "2i", 0.1434, 0.1211, 0.3702], ["O", "2i", 0.1618, 0.8963, 0.3463], ["S", "2i", 0.3676, 0.0881, 0.205], ["Cl", "2i", 0.2021, 0.1413, 0.6571], ["Cl", "2i", 0.214, 0.5607, 0.8097], ["Cl", "2i", 0.3188, 0.3199, 0.9393], ["Cl", "2i", 0.4364, 0.1081, 0.8536], ["Cl", "2i", 0.4543, 0.4896, 0.2963]], "relaxed_in": "r²SCAN+rVV10", "starting_structure": "a measured one from the Crystallography Open Database"}, "values": {"band_gap_eV": 4.54, "gap_type": "indirect, but nearly direct", "valence_top_at": "Γ", "conduction_bottom_at": "near k = (0.06, 0.12, −0.51)", "least_direct_gap_eV": 4.56, "least_direct_gap_at": "near k = (0.02, 0.08, −0.45)", "band_gap_with_spin_orbit_eV": 4.54}, "ground_state": {"method": "r²SCAN+rVV10", "program": "dft", "energy_above_hull_meV_per_atom": 263, "band_gap_eV": 3.67, "magnetic_order": "none"}, "notes_on_the_results": {"notes": ["Spin–orbit coupling doesn't change the gap in r²SCAN on this structure, and so is taken not to change HSE06's.", "The remaining notes are on the crystal's structure and ground state.", "Its volume ends 6% smaller than in the measured structure from which it began. The calculation leaves out thermal and zero-point expansion."]}, "run_times": {"this_property": ["HSE06 single point with band energies (64 atoms, 8 k-points, bands at 6 k-points): 41 s on 32 vCPUs (AMD EPYC).", "r²SCAN single point, 2 runs (64 atoms): 9 s (12 k-points) and 18 s (48 k-points) on 16 vCPUs (AMD EPYC).", "r²SCAN single point with band energies, 3 runs (64 atoms, 12 k-points): from 20 s (bands at 45 k-points) to 30 s (bands at 67 k-points) on 16 vCPUs (AMD EPYC), summing to 75 s.", "r²SCAN+SOC single point with band energies (64 atoms, 12 k-points, with a search for the band edges over many further k-points): 27 s on 16 vCPUs (AMD EPYC).", "Together these used 56 vCPU-minutes.", "Of these, the runs added for a study of the band edges with spin–orbit coupling (methods run: r²SCAN, r²SCAN+SOC) used 34 vCPU-minutes.", "A calculation may also rest on runs that weren't added for it."]}}